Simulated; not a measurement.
{"formula": "MnFe3Si8", "space_group": "P4/mmm", "property": "surface energy and work function", "of": {"face": "(1 0 0)", "terminations": ["MnFe3, with 8 Si at 1.35 Å beneath it as cut", "8 Si, with MnFe3 at 1.35 Å beneath it as cut"]}, "method": {"name": "r²SCAN on a slab", "program": "dft", "known_error": "In our r²SCAN tests on four faces of Fe and Ni, work functions were 0.25 to 1.0 eV too low, and Fe's mean surface energy matched measurement; other magnets' are untested."}, "notes": ["The slab was started in the crystal's magnetic order, and no other was tried at the face.", "The surface stress is rough: in our test on one face of a metal, it went from 0.8 to 1.9 N/m with the mesh and the thickness.", "The moments are sizes, for each element's outermost atoms, however deep those lie. Each is within a sphere whose radius is about 0.4 of its atom's shortest bond, so a change in that bond at the face changes the value by that alone.", "The slab's two sides differ, so its energy and stress are their means, and any pair of numbers is in the order of the terminations.", "The slab is bare and stoichiometric. A learned potential (PET-OMat) chose its cut and starting positions, from which r²SCAN relaxed it, with its middle held. A reconstruction may have been missed, and no other thickness was tried.", "The remaining notes are on the crystal's structure and ground state.", "r²SCAN puts the magnetic metals Cr, Fe and Co too low in energy beside many of their compounds, so one that has been made can seem unstable, most of all where that element is among its competing phases.", "r²SCAN can give a metal moments that are too large, or that the real one lacks, and can choose the wrong order."], "caution": "Some of these results are doubtful; see the notes after them.", "values": {"mean_surface_energy_J_per_m2": 2.24, "work_function_eV": [4.16, 4.63], "mean_tensile_surface_stress_averaged_over_directions_N_per_m": 1.0, "outer_atoms_move_out_from_slab_middle_A": [{"Mn": 0.26, "Fe": 0.06}, {"Si": {"least": -0.24, "greatest": 0.21}}], "moment_within_spheres_of_topmost_atoms_μB": [{"Mn": 3.8}, {"Mn": 0.0}], "their_moment_within_spheres_in_the_crystal_μB": [{"Mn": 0.72}, {"Mn": 0.72}]}, "structure": {"cell": {"a": 2.699, "c": 20.408}, "sites": [["Mn", "1a", 0, 0, 0], ["Fe", "1b", 0, 0, 0.5], ["Fe", "2g", 0, 0, 0.2508], ["Si", "2h", 0.5, 0.5, 0.0681], ["Si", "2h", 0.5, 0.5, 0.1831], ["Si", "2h", 0.5, 0.5, 0.318], ["Si", "2h", 0.5, 0.5, 0.4326]], "relaxed_in": "r²SCAN", "starting_structure": "a calculated one from the Materials Project", "slab": {"atoms": 48, "thickness_A": 10.8, "surface_cell": {"a": 2.7, "b": 20.41, "gamma": 90.0}}}, "ground_state": {"method": "r²SCAN", "program": "dft", "energy_above_hull_meV_per_atom": 67, "magnetic_order": "ferromagnetic", "kind_of_order_is_decided_in_this_method": false}, "notes_on_the_results": {"notes": ["The cut breaks 21.8 Fe–Si (2.35 to 2.36 Å), 14.5 Si–Si (2.70 Å), 7.3 Mn–Si (2.36 Å), 5.4 Fe–Fe (2.70 Å) and 1.8 Mn–Mn (2.70 Å) bonds per nm², for the two new faces together.", "Another cut of this face, which the learned potential puts about as low or lower, wasn't calculated to the end or failed a check.", "The remaining notes are on the crystal's structure and ground state.", "The magnetic order is undecided, since the lowest states are too close to rank with confidence."]}, "run_times": {"this_property": ["The learned potential PET-OMat, first guess at the structure, which DFT may not use (12 atoms): 8 s on 4 vCPUs (AMD EPYC).", "The learned potential PET-OMat, screening and relaxations of candidate slabs, 4 runs: from 50 s (at most 96 atoms, 1 face) to 4.6 min (at most 96 atoms, 13 faces) on 16 vCPUs (AMD EPYC), summing to 7.8 min.", "r²SCAN relaxation in a fixed cell, 5 runs (spin-polarised, cell with vacuum): from 48 s (12 atoms, 196 k-points, 5 steps) to 13 min (60 atoms, 28 k-points, 11 steps) on 16 vCPUs (Intel Xeon), summing to 26 min.", "r²SCAN single point, 9 runs (spin-polarised): from 18 s to 4.7 min (both of those: 12 atoms, 1,764 k-points) on 16 vCPUs, summing to 23 min.", "Together these used 15 vCPU-hours.", "These runs were for 5 cuts of its faces together."]}}